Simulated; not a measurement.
{"film": "amorphous SrTiO₃", "guest": "Nb", "method": "Plane-wave PAW DFT in our DFT code, at Γ, in fixed periodic cells with one added atom of the guest. Many starts were proposed by a learned potential, and r²SCAN found every structure here, with a cutoff of 330 eV, coarse grids and a held total spin. Energies are single points at those structures, with a free spin and the program's search for lower electronic states, in r²SCAN, r²SCAN+rVV10 and PBEsol at 570 eV, and in HSE06 and DD-PBE0 at 510 eV. (The cutoffs are smooth, and the program's warnings quote their upper ends, 10% higher.) Another method may prefer another site, spin or path than r²SCAN's. DD-PBE0 is PBE0 with 1/ε∞ of exact exchange, here 0.26. A full shell with a wide gap was tested for a magnetic state only in r²SCAN. There is no spin–orbit coupling, and no thermal or zero-point term. A cell's highest filled and lowest empty Kohn–Sham levels are given where they lie at the guest, shifted for its images, which can put them outside the gap.", "cells": "The film is modelled by 6 periodic cells, with no surface, which were chosen from 8 for a low energy and a wide gap. First the learned potential PET-MAD-S 1.6 quenched them from the melt at a median rate of about 60 K/ps, with springs to keep hot anions from pairing. r²SCAN, in an earlier build of our DFT code, then aged each by keeping whichever of over 100 local disturbances lowered it, and r²SCAN+rVV10 relaxed it to zero stress. This record uses 2 of them.", "check_against_measurements": "We found no measured energy of solution or charge level to check these against. Ten ions' bonds in silica, two silicate glasses and As₂Se₃ were a mean of 3.7% from those in X-ray absorption, and mostly too long, which missed our mark of 3%. The measured ions have compensating charges nearby, which these lack, and six are in a glass of another composition.", "known_errors": "Cells scatter by a median 0.14 eV, and in 10 trials another seed's first search moved the stablest energy by a mean of 0.15 eV (each about 6% of a typical one), and at worst by 0.65 eV. In cells four times as large, 9 energies at charge +1 moved by a mean of 0.02 eV (about 1%), 16 at +2 by 0.10 eV (2%), and 10 at higher charges by 0.25 eV (5%), and at worst by 0.53 eV. About a tenth of charged sites have a potential that is centred away from the guest, and can be further off. VASP's r²SCAN, at the same structures, differed from 21 energies of solution by a mean of 0.04 eV (1.5%). A search twice as hard found a site over 0.1 eV lower for 16 of 81 charges, and ended that much higher for 3. Real films have rarer and deeper sites, and other defects, than a few small cells do, and their density may differ.", "film_alone": {"atoms_in_a_cell": {"O": 63, "Sr": 21, "Ti": 21}, "density_g_per_cm3": 4.22, "r²SCAN_permittivity_at_Γ_as_a_median_of_three_cells": {"static": 15.32, "optical": 3.8}, "gap_at_Γ_eV": {"r²SCAN": 3.57, "r²SCAN+rVV10": 3.56, "PBEsol": 3.17, "HSE06": 4.8, "DD-PBE0": 5.67}}, "definitions": "An energy of solution is that of moving one atom from its own crystal (bcc Nb, relaxed in each semilocal method on a dense mesh), or from the vacuum, to the lowest site found in a cell. Any electrons go to or from the middle of that method's gap. A real contact sets another Fermi level, and each eV higher adds the charge × 1 eV, so a negative energy needn't mean that the metal dissolves. A charge is the whole cell's, and needn't be the guest's oxidation state. Its images are corrected by Kumagai and Oba's scheme. Charges from 0 to +5 were tried. A learned potential relaxed over 100 starts in a cell, in its voids and its bonds, and at each charge r²SCAN relaxed the lowest few and some others. In cell 1 r²SCAN also started from low sites found there for Mo, Sb and V. In cell 2 r²SCAN also started from low sites found there for Ta, Re and V. The guest replaces no atom, so a slow reaction with the film could end lower. A charge has values only if r²SCAN leaves no loose electron, hole or spin in the film in at least half of the cells, though the film's own bonds may take up or give a pair of electrons. A level under 0 or over the gap lies in a band. Two of the film's atoms count as bonded up to 0.33 Å over their covalent radii's sum, unless both are Si, Ge, B or P and they share two or more N, O or C neighbours. A bond is listed as broken or made only if their distance also changes by over 0.5 Å, and a metal's contacts with metals, Si or Ge aren't listed.", "stablest_charge_at_mid-gap": {"r²SCAN": "+5", "r²SCAN+rVV10": "+5", "PBEsol": "+5", "HSE06": "+5", "DD-PBE0": "+5"}, "its_mean_energy_of_solution_eV": {"from_its_crystal": {"r²SCAN": -5.07, "r²SCAN+rVV10": -5.17, "PBEsol": -4.41}, "from_the_free_atom": {"r²SCAN": -11.49, "r²SCAN+rVV10": -11.93, "PBEsol": -12.11, "HSE06": -11.7, "DD-PBE0": -11.77}}, "references'_moments_μB": {"the_free_atom": 5.0}, "mean_charge_levels_over_the_valence_edge_eV": {"r²SCAN": {"+5/0": 3.08}, "r²SCAN+rVV10": {"+5/0": 3.08}, "PBEsol": {"+5/0": 2.75}, "HSE06": {"+5/0": 3.8}, "DD-PBE0": {"+5/0": 4.25}}, "methods_agree_on": {"the_stablest_charge": true, "the_sign_from_its_crystal": true, "the_sign_from_the_free_atom": true}, "by_charge": {"0": {"mean_from_its_crystal_eV": {"r²SCAN": 1.42, "r²SCAN+rVV10": 1.3, "PBEsol": 1.4}, "mean_from_the_free_atom_eV": {"r²SCAN": -5.0, "r²SCAN+rVV10": -5.46, "PBEsol": -6.3, "HSE06": -4.69, "DD-PBE0": -4.68}, "r²SCAN_lowest_sites": {"cell 1": {"from_its_crystal_eV": 1.15, "film's_bonds_changed": {"broken": {"Ti–O": 5, "Sr–O": 2}, "made": {"Sr–O": 5, "Ti–O": 2}}, "neighbours_Å": "O 2.00, O 2.04, O 2.09, O 2.22, O 2.24, Ti 2.52", "guest's_Bader_charge_e": 1.54, "cell's_moment_μB": 1.0, "guest's_Hirshfeld_moment_μB": 0.41, "highest_filled_level": {"over_the_film's_valence_edge_eV": 2.63, "share_on_the_guest": 0.3}, "atoms_within_3.6_Å_of_the_guest_xyz": "O -1.19 0.83 1.38; O -1.62 -0.34 -1.20; O 1.07 -0.19 -1.79; O 1.30 -0.34 1.77; O 1.60 1.56 -0.05; Ti 0.31 -2.29 1.00; Ti -1.33 -2.23 -1.30; Ti -1.50 -0.72 2.47; Ti 0.60 3.06 -0.46; Ti 2.71 0.74 -1.81; Ti 2.97 0.46 1.58; Sr -3.45 0.61 0.11; O -0.45 2.91 -1.92; O -0.93 -3.43 0.12; O 2.07 -2.83 0.60"}, "cell 2": {"from_its_crystal_eV": 1.69, "film's_bonds_changed": {"broken": {"Ti–O": 3, "Sr–O": 1}, "made": {"Ti–O": 2}}, "neighbours_Å": "O 1.92, O 1.96, O 2.12, O 2.13, O 2.18, O 2.27, Ti 2.48", "guest's_Bader_charge_e": 2.2, "cell's_moment_μB": 1.0, "guest's_Hirshfeld_moment_μB": 0.07, "atoms_within_3.6_Å_of_the_guest_xyz": "O 0.70 1.18 1.34; O 0.20 -1.93 0.21; O 1.70 0.26 -1.23; O -1.88 0.09 1.00; O -1.39 -0.32 -1.65; O -0.47 2.00 -0.97; Ti 0.18 0.64 -2.39; Ti -2.40 1.20 -0.78; Sr -1.80 -2.22 1.74; Sr 2.26 2.52 0.00; Sr -1.00 2.92 1.59; Sr 2.63 -2.16 -0.94; O 2.70 -1.67 1.59; Sr -1.13 -2.81 -1.91"}}}, "+5": {"mean_from_its_crystal_eV": {"r²SCAN": -5.07, "r²SCAN+rVV10": -5.17, "PBEsol": -4.41}, "mean_from_the_free_atom_eV": {"r²SCAN": -11.49, "r²SCAN+rVV10": -11.93, "PBEsol": -12.11, "HSE06": -11.7, "DD-PBE0": -11.77}, "r²SCAN_lowest_sites": {"cell 1": {"from_its_crystal_eV": -4.99, "charge_correction_in_that_eV": 1.88, "film's_bonds_changed": {"broken": {"Sr–O": 45, "Ti–O": 13}, "made": {"Sr–O": 40, "Ti–O": 15}}, "neighbours_Å": "O 1.83, O 1.93, O 1.96, O 2.00, O 2.14, O 2.28", "guest's_Bader_charge_e": 2.81, "cell's_moment_μB": 0, "atoms_within_3.6_Å_of_the_guest_xyz": "O 0.20 1.74 0.51; O -1.25 0.16 -1.46; O -1.23 -0.65 1.37; O 1.61 -0.57 1.03; O 1.44 -0.06 -1.58; O 0.09 -2.22 -0.50; Ti 1.57 -2.03 -1.47; Ti -1.04 0.11 3.15; Sr -1.10 3.03 -1.11; Sr 2.12 1.48 2.25; Sr -2.41 -2.19 -1.26; Ti 0.80 0.30 -3.48"}, "cell 2": {"from_its_crystal_eV": -5.15, "charge_correction_in_that_eV": 0.64, "film's_bonds_changed": {"broken": {"Sr–O": 50, "Ti–O": 25}, "made": {"Sr–O": 49, "Ti–O": 23}}, "neighbours_Å": "O 1.84, O 1.87, O 1.99, O 2.02, O 2.16, O 2.34", "guest's_Bader_charge_e": 2.81, "cell's_moment_μB": 0, "atoms_within_3.6_Å_of_the_guest_xyz": "O 0.86 -1.62 -0.08; O 0.67 0.79 -1.56; O 1.39 0.80 1.17; O -1.70 -0.68 -0.85; O -1.53 1.25 0.87; O -0.51 -0.69 2.17; Ti 0.59 0.50 2.98; O -1.78 1.98 -1.61; Ti -3.13 0.32 0.11; Ti -1.27 0.47 -2.85; Sr 3.26 -0.79 0.13; Ti -1.66 3.01 0.17"}}}}, "charges_with_no_value": {"+1": "In r²SCAN an electron lies in the film, away from the guest, in most or all of the cells.", "+2": "In r²SCAN an electron lies in the film, away from the guest, in most or all of the cells.", "+3": "In r²SCAN an electron lies in the film, away from the guest, in most or all of the cells.", "+4": "In r²SCAN an electron lies in the film, away from the guest, in most or all of the cells."}, "doubts": ["Some of these results are doubtful; see the notes after them."], "notes_on_the_results": {"doubts": ["At charge 0 in cell 2, in r²SCAN, r²SCAN+rVV10, PBEsol, HSE06 and DD-PBE0, an electron lies in the film, away from the guest.", "At charge 0 in cell 2, the state in r²SCAN, r²SCAN+rVV10, PBEsol and DD-PBE0 has a moment of about 1 μB, but the structure was found with 3."]}, "run_times": ["the guest's starting places, by geometry alone, 2 runs: 6 to 7 s each on 4 vCPUs (AMD EPYC 9755).", "relaxations with a learned potential, and not DFT, 24 runs (106 atoms): 6 to 26 s each on one shared H100.", "relaxations at each charge, in r²SCAN at the searches' cutoff, in our DFT code, 2 runs (106 atoms): 181 to 209 s each on one H100.", "relaxations at each charge, in r²SCAN at the searches' cutoff, in our DFT code, 12 runs (106 atoms): 163 to 3,618 s each on 4 vCPUs (AMD EPYC 9755).", "relaxations of the film with the guest taken out, in r²SCAN at the searches' cutoff, in our DFT code, 9 runs (105 atoms): 357 to 1,671 s each on 4 vCPUs (AMD EPYC 9755).", "single points in r²SCAN, with the search for lower states, in our DFT code, 9 runs (105 atoms): 102 to 508 s each on 8 vCPUs (AMD EPYC 9755).", "single points in r²SCAN, then r²SCAN+rVV10, then PBEsol, with the search for lower states, in our DFT code, 12 runs (105 to 106 atoms): 117 to 1,154 s each on 8 vCPUs (AMD EPYC, AMD EPYC 9755).", "single points in HSE06, then DD-PBE0, with the search for lower states, in our DFT code, 2 runs (105 atoms): 17 to 21 s each on one H200.", "single points in HSE06, then DD-PBE0, with the search for lower states, in our DFT code, 10 runs (106 atoms): 19 to 100 s each on one H100.", "the free atom in r²SCAN, in our DFT code (1 atoms): 62 s on 8 vCPUs (AMD EPYC).", "the free atom in r²SCAN+rVV10, in our DFT code (1 atoms): 88 s on 8 vCPUs (AMD EPYC).", "the free atom in PBEsol, in our DFT code (1 atoms): 135 s on 8 vCPUs (AMD EPYC).", "the free atom in HSE06, in our DFT code (1 atoms): 79 s on 8 vCPUs (AMD EPYC).", "the free atom in DD-PBE0, in our DFT code (1 atoms): 138 s on 8 vCPUs (AMD EPYC 9755).", "the guest's own crystal, relaxed in r²SCAN, in our DFT code (1 atoms): 11 s on 8 vCPUs (AMD EPYC).", "the guest's own crystal, relaxed in r²SCAN+rVV10, in our DFT code (1 atoms): 13 s on 8 vCPUs (AMD EPYC).", "the guest's own crystal, relaxed in PBEsol, in our DFT code (1 atoms): 10 s on 8 vCPUs (AMD EPYC)."]}